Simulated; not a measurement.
{"formula": "Fe2MnSi", "space_group": "Fm-3m", "property": "relaxed structure and ground state", "method": {"name": "r²SCAN+D4", "program": "dft", "in_general": "The crystal is relaxed with density functional theory in a plane-wave PAW code, using r²SCAN+D4, with spin. That is r²SCAN, a meta-GGA functional, with the D4 correction for dispersion forces. DFT starts from a learned potential's guess (PET-MAD or PET-OMat) where that lies near the starting structure, and from the starting structure too where the guess goes far. A few collinear magnetic orders are tried wherever a moment survives, and the relaxation keeps the starting symmetry unless such an order lowers it. All this is at 0 K, for perfectly ordered crystals, without zero-point energy, spin–orbit coupling or a Hubbard U. D4 adds an attraction between pairs of atoms, whose strength goes by their elements, their numbers of neighbours and their estimated charges, and a term for triples. For many elements the pairs' strength can change abruptly with the number of neighbours, which put steps of up to 40 meV per atom in the energies of their measured crystals as we scaled the cells. Such steps turned up with Be, Na, Mg, K, Ca, Cr, Mn, Fe, Co, Ni, Rb, Sr, Tc, Ru, Pd, In, Sn, Cs, Ba, Eu, Re, Os, Tl and Pb, though seldom with some of them. Smaller ones, of up to about 7 meV per atom, also turned up with some of the other elements, most often Mo and W.", "caveats": ["In our tests, without D4, r²SCAN made most magnetic metals' net moments too large, a few by over half. A weak moment can be several times too large, and even a large one may not be real.", "r²SCAN puts the magnetic metals Cr, Fe and Co too low in energy beside many of their compounds, so one that has been made can seem unstable, most of all where that element is among its competing phases. In our tests, the formation energies of CoSb, Co₂P, Zr₂Co, HfCo₂, FeGe, FeSi and Cr₃Si lay about 0.1 to 0.2 eV per atom above measured ones, but those of Pt's alloys with Cr or Fe (CrPt₃, FePt, FePt₃ and Fe₃Pt) lay about as far below."]}, "notes": ["r²SCAN puts the magnetic metals Cr, Fe and Co too low in energy beside many of their compounds, so one that has been made can seem unstable, most of all where that element is among its competing phases. In our tests, the formation energies of CoSb, Co₂P, Zr₂Co, HfCo₂, FeGe, FeSi and Cr₃Si lay about 0.1 to 0.2 eV per atom above measured ones, but those of Pt's alloys with Cr or Fe (CrPt₃, FePt, FePt₃ and Fe₃Pt) lay about as far below.", "In our tests, without D4, r²SCAN made most magnetic metals' net moments too large, a few by over half. A weak moment can be several times too large, and even a large one may not be real.", "The dispersion term of r²SCAN+D4 can change abruptly with an atom's number of neighbours. As we scaled measured crystals' cells, this put steps of up to 36 meV per atom in the energies of some with Mn, and of up to 39 meV per atom in the energies of some with Fe. We didn't check this crystal or its elements' references for such a step. One could make its cell and energy wrong."], "structure": {"cell": {"a": 5.554}, "sites": [["Fe", "8c", 0.25, 0.25, 0.25], ["Mn", "4a", 0, 0, 0], ["Si", "4b", 0.5, 0.5, 0.5]], "relaxed_in": "r²SCAN+D4", "starting_structure": "a calculated one from the Materials Project", "before_relaxation": {"space_group": "Fm-3m", "cell": {"a": 5.547}, "sites": [["Fe", "8c", 0.25, 0.25, 0.25], ["Mn", "4a", 0, 0, 0], ["Si", "4b", 0.5, 0.5, 0.5]]}}, "values": {"volume_Å3_per_atom": 10.71, "density_g_per_cm3": 7.55, "formation_energy_eV_per_atom": -0.215, "band_gap_eV": 0.0, "magnetic_order": "antiferromagnetic", "net_spin_moment_μB_per_formula_unit": 0.0, "largest_atomic_spin_moment_μB": 2.74}, "notes_on_the_results": {"notes": ["Relaxed Fe₂MnSi: space group Fm-3m, 4 atoms in the primitive cell, 10.71 Å³ per atom, 7.55 g/cm³", "Neighbours: Fe has 4 Si at 2.40 Å, 4 Mn at 2.40 Å and 6 Fe at 2.78 Å. Mn has 8 Fe at 2.40 Å and 6 Si at 2.78 Å. Si has 8 Fe at 2.40 Å and 6 Mn at 2.78 Å. The shortest Mn–Mn distance is 3.93 Å and Si–Si 3.93 Å.", "Formation energy: −0.215 eV per atom, from ferromagnetic bcc Fe (space group Im-3m), antiferromagnetic δ-Mn (space group Im-3m, not its usual form) and Si (space group Fd-3m).", "Magnetism: antiferromagnetic, with no net moment. Spins are opposed in 1/4 of the Fe–Mn pairs at 2.40 Å and in half of the Fe–Fe pairs at 2.78 Å. The moments within atomic spheres, whose radii are about 0.4 of each atom's shortest bond and so grow with it, are Fe ±0.87, Mn ±2.74 μB.", "This is the lowest state found from 13 collinear starts. On the structure relaxed from parallel spins, rougher runs with fewer k-points give the states these energies in meV per Fe or Mn atom, by the share of pairs that are opposed: this order (1/4 of Fe–Mn at 2.40 Å and half of Fe–Fe at 2.77 Å), −41; half of Fe–Mn at 2.40 Å and 2/3 of Fe–Fe at 2.77 Å (1.2 μB on Fe), −8.8; half of Fe–Mn at 2.40 Å and 1/3 of Fe–Fe at 2.77 Å (1.7 μB on Fe), −5.2; parallel (0.2 μB on Fe), 0. With each relaxed and with the full k-points, this state lies 48 meV per Fe or Mn atom below parallel spins. The list leaves out the state without moments, which lies at +539.", "This order strains the crystal by up to 0.3% and shifts atoms by up to 0.03 Å, which is averaged out in the structure above.", "Band gap (r²SCAN+D4): none, so it is a metal. The density of states at the Fermi level, averaged over about 0.1 eV, is 0.58 per eV per atom."]}, "run_times": {"this_calculation": ["r²SCAN+D4 single point, 16 runs: from 4 s (4 atoms, 9×9×9 k-mesh, light settings) to 12 s (8 atoms, 512 k-points, spin-polarised, light settings) on 4 vCPUs (Intel Xeon), summing to 1.8 min.", "r²SCAN+D4 relaxation (4 atoms, 1,024 k-points, spin-polarised, 5 steps): 9 s on 4 vCPUs (Intel Xeon).", "r²SCAN+D4 relaxation, 5 runs (spin-polarised): from 5 s (4 atoms, 17×17×17 k-mesh, 2 steps) to 11 s (8 atoms, 480 k-points, 5 steps) on 16 vCPUs (AMD EPYC), summing to 38 s.", "r²SCAN+D4 single point (8 atoms, 512 k-points, spin-polarised, light settings): 2.2 min on 4 vCPUs (Intel Xeon).", "r²SCAN+D4 single point, 3 runs (8 atoms, spin-polarised): from 14 s to 62 s (both of those: 2,916 k-points) on 16 vCPUs (AMD EPYC), summing to 97 s.", "r²SCAN+D4 single point with band energies (8 atoms, 2,916 k-points, bands at 266 k-points, spin-polarised): 21 s on 16 vCPUs (AMD EPYC).", "Together these used 58 vCPU-minutes."]}}